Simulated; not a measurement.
{"formula": "K2PbHgO4", "space_group": "P2/m", "property": "band gap", "method": {"name": "HSE06, without phonons or spin–orbit coupling, but for the values that name the coupling", "program": "dft", "known_error": "In our tests on 150 semiconductors to which it gave 1 to 4 eV, HSE06 missed the measured gap by 0.3 eV on average, and was up to about 1 eV too narrow in ionic ones."}, "notes": ["The change that spin–orbit coupling makes to the gap is from HSE06 made self-consistent with it.", "Coordinates of k are in the reciprocal axes of the conventional cell."], "structure": {"cell": {"a": 6.113, "b": 3.423, "c": 6.447, "beta": 109.51}, "sites": [["K", "1a", 0, 0, 0], ["K", "1e", 0.5, 0.5, 0], ["Pb", "1f", 0, 0.5, 0.5], ["Hg", "1g", 0.5, 0, 0.5], ["O", "2m", 0.2089, 0, 0.7026], ["O", "2n", 0.2398, 0.5, 0.3144]], "relaxed_in": "r²SCAN", "starting_structure": "a calculated one from the Alexandria database"}, "values": {"band_gap_eV": 1.35, "gap_type": "indirect", "valence_top_at": "zone-boundary point k = (0, 0, 0.5)", "conduction_bottom_at": "Γ", "least_direct_gap_eV": 1.48, "least_direct_gap_at": "Γ", "band_gap_with_spin_orbit_eV": 1.33, "least_direct_gap_with_spin_orbit_eV": 1.46}, "ground_state": {"method": "r²SCAN", "program": "dft", "energy_above_hull_meV_per_atom": 22, "band_gap_eV": 0.51, "band_gap_with_spin_orbit_eV": 0.49, "magnetic_order": "none"}, "notes_on_the_results": {"notes": ["The coupling changes the ground state's gap by at most a third, and on average narrows its direct gaps by under a third of the least one, so the bands are taken not to be inverted by it."]}, "run_times": {"this_property": ["HSE06 single point (8 atoms, 128 k-points): 12 s on 16 vCPUs (Intel Xeon).", "HSE06+SOC single point (8 atoms, 128 k-points): 59 s on 16 vCPUs (AMD EPYC).", "Together these used 19 vCPU-minutes."]}}